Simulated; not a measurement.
{"material": "amorphous Hf₀.₈Si₀.₂O₂ on Si₃Ge", "family": "amorphous insulators on silicon, germanium and other cubic channels", "design": {"channel": "Si3Ge", "host": "Hf", "guest": "Si", "share": 0.2, "nitrogen": 0}, "what": "one periodic stack of amorphous Hf₀.₈Si₀.₂O₂ and Si₃Ge(001), with two interfaces", "formula": "Hf32Ge24O96Si72", "method": "A stack is periodic, with two abrupt interfaces on Si₃Ge(001), and has no native oxide, interlayer, hydrogen or fixed charge. The insulator has just enough extra anions to take the electrons of the faces' cut bonds. The channel is an unstrained, ordered cell of eight atoms, and not a random alloy. The insulator was melted and quenched between the faces by the learned potential PET-MAD, with every mass set to 25 u, under restraints that keep the channel whole, its back bonds free of anions, the anions apart and the film unpolarised. Then r²SCAN relaxed it for up to about eight steps at one k-point, with the channel's inner planes held, and lined up the two sides by the potentials at their atoms. The insulator's edges are medians over 6 cells of the glass alone, which PET-MAD quenched and r²SCAN relaxed. They are from PBE0 with 1/ε∞ of exact exchange, in one snapshot of PET-MAD's zero-point and 300 K vibrations. The channel's edges are HSE06's at r²SCAN's lattice, with the valence edge raised as spin–orbit coupling raises r²SCAN's. The code is our DFT code, but for the channel's lattice and spin–orbit shift and the glass's ε∞, which are VASP's.", "check_against_measurements": {"summary": "This method failed its check, against internal photoemission from one group on 12 channels and photoemission from seven groups on silicon. Between channels, a change in the insulator's conduction edge over the channel's valence edge was 0.68 eV off (root mean square), where 0.5 was allowed and predicting no change gives 0.70. A change of insulator was 0.69 eV off for electrons, against 0.64, and 0.87 for holes, against 0.92. Without silica, both were about twice as far off as predicting no change. Against internal photoemission, the conduction edges of insulators other than silica lay 0.5 eV too low on silicon, on average, and 0.5 eV too high on germanium. Barriers for holes were 0.7 eV too high on average, and Al₂O₃'s and HfO₂'s on silicon 0.9 to 2.3 eV too high. Nine of the alloy channels weren't compared, SiGe among them. The channel's gap, which the barrier for electrons subtracts, is unchecked, as are the density, the permittivity and the bonds.", "properties": {}}, "caveats": ["The potential feels no long-range field, and it sets where the ions near the interface end up, and so the interface's dipole. Melting eight pairs again in r²SCAN moved their mean barriers by up to 0.7 eV, and the standard errors leave that out.", "A stack has a gap if r²SCAN gives it over 0.3 eV at its one k-point. The others are averaged in, and the mean is unsound if they are the majority.", "By our own rule, a cell is partly crystallised if its cations' strongest Bragg peak is over half a perfect crystal's. Glassy ones have 0.15 to 0.4 of it, and some lie between.", "The hybrid's gaps of these glasses can miss those of real films by about 2 eV either way. Silica's is 9.9 eV against a measured 8.9 (Afanas'ev and Stesmans, 2000)."], "against_photoemission": "This very pair wasn't compared. In the check's Hf₀.₇Si₀.₃O₂ on Si, the insulator's conduction edge over the channel's valence edge is 0.37 eV below the median of 2 series of measurements (whose values span 0.5 eV), and the barrier for holes is 1.20 eV above the median of 2 series of measurements (whose values span 0.6 eV). In the check's Hf₀.₉Si₀.₁O₂ on Si, the insulator's conduction edge over the channel's valence edge is 0.25 eV below one group's measured value, and the barrier for holes is 0.63 eV above one group's measured value. This design may miss by another amount.", "this_stack": {"electron_barrier_ev": 2.193, "hole_barrier_ev": 3.491, "r2scan_gap_at_one_k_point_ev": 0.928}, "mean_of_all_stacks": {"electron_barrier_ev": 2.032, "hole_barrier_ev": 3.651, "percent_with_a_gap": 100.0}, "partly_crystallised": false, "strongest_bragg_peak_of_the_cations": 0.214, "mean_atom_of_the_channel_faces": {"bonds_to_insulator_anions": 1.938, "bonds_to_insulator_cations": 0.0, "bonds_along_the_face": 0.0, "share_with_under_four_bonds": 0.062}, "largest_force_left_ev_angstrom": 0.046, "quench_ps": 13.8, "structure_from_learned_potential": {"lattice_angstrom": [[10.99, 0.0, 0.0], [0.0, 10.99, 0.0], [0.0, 0.0, 31.48]], "sites_fractional": [["Si", 0.995, 0.96, 0.4404], ["Si", 0.2932, 0.2386, 0.4436], ["Si", 0.0448, 0.5193, 0.4203], ["Si", 0.228, 0.7221, 0.4372], ["Si", 0.5198, 0.0123, 0.439], ["Si", 0.7361, 0.204, 0.4389], ["Si", 0.4788, 0.4616, 0.4465], ["Si", 0.7938, 0.7515, 0.4433], ["Ge", 0.1356, 0.3399, 0.3979], ["Si", 0.3903, 0.1203, 0.3913], ["Ge", 0.1249, 0.8603, 0.391], ["Si", 0.3819, 0.6145, 0.3998], ["Ge", 0.6263, 0.3621, 0.3996], ["Si", 0.8828, 0.1066, 0.3965], ["Ge", 0.63, 0.856, 0.4009], ["Si", 0.8813, 0.6229, 0.3906], ["Si", 0.9939, 0.2404, 0.3509], ["Ge", 0.251, 0.999, 0.3499], ["Si", 0.9985, 0.7479, 0.3462], ["Ge", 0.2507, 0.4979, 0.3523], ["Si", 0.5034, 0.2521, 0.3489], ["Ge", 0.7476, 0.991, 0.3516], ["Si", 0.4991, 0.7431, 0.3531], ["Ge", 0.7459, 0.4939, 0.3514], ["Si", 0.1236, 0.1264, 0.3055], ["Si", 0.3764, 0.3736, 0.3055], ["Si", 0.1236, 0.6264, 0.3055], ["Si", 0.3764, 0.8736, 0.3055], ["Si", 0.6236, 0.1264, 0.3055], ["Si", 0.8764, 0.3736, 0.3055], ["Si", 0.6236, 0.6264, 0.3055], ["Si", 0.8764, 0.8736, 0.3055], ["Si", 0.9986, 0.0014, 0.2628], ["Si", 0.2514, 0.2486, 0.2628], ["Si", 0.9986, 0.5014, 0.2628], ["Si", 0.2514, 0.7486, 0.2628], ["Si", 0.4986, 0.0014, 0.2628], ["Si", 0.7514, 0.2486, 0.2628], ["Si", 0.4986, 0.5014, 0.2628], ["Si", 0.7514, 0.7486, 0.2628], ["Ge", 0.1236, 0.3736, 0.2192], ["Si", 0.3764, 0.1264, 0.2192], ["Ge", 0.1236, 0.8736, 0.2192], ["Si", 0.3764, 0.6264, 0.2192], ["Ge", 0.6236, 0.3736, 0.2192], ["Si", 0.8764, 0.1264, 0.2192], ["Ge", 0.6236, 0.8736, 0.2192], ["Si", 0.8764, 0.6264, 0.2192], ["Si", 0.9986, 0.2486, 0.1746], ["Ge", 0.2514, 0.0014, 0.1746], ["Si", 0.9986, 0.7486, 0.1746], ["Ge", 0.2514, 0.5014, 0.1746], ["Si", 0.4986, 0.2486, 0.1746], ["Ge", 0.7514, 0.0014, 0.1746], ["Si", 0.4986, 0.7486, 0.1746], ["Ge", 0.7514, 0.5014, 0.1746], ["Si", 0.1236, 0.1264, 0.1309], ["Si", 0.3764, 0.3736, 0.1309], ["Si", 0.1236, 0.6264, 0.1309], ["Si", 0.3764, 0.8736, 0.1309], ["Si", 0.6236, 0.1264, 0.1309], ["Si", 0.8764, 0.3736, 0.1309], ["Si", 0.6236, 0.6264, 0.1309], ["Si", 0.8764, 0.8736, 0.1309], ["Si", 0.0057, 0.0008, 0.0887], ["Si", 0.2556, 0.2476, 0.0851], ["Si", 0.9974, 0.51, 0.0866], ["Si", 0.2486, 0.7503, 0.0871], ["Si", 0.493, 0.0111, 0.0897], ["Si", 0.7539, 0.2498, 0.09], ["Si", 0.503, 0.4982, 0.0894], ["Si", 0.7505, 0.7498, 0.0889], ["Ge", 0.122, 0.3768, 0.0452], ["Si", 0.3982, 0.1396, 0.0382], ["Ge", 0.1279, 0.8815, 0.0406], ["Si", 0.3864, 0.6286, 0.0485], ["Ge", 0.6281, 0.3721, 0.0457], ["Si", 0.8906, 0.1371, 0.0486], ["Ge", 0.6049, 0.866, 0.0518], ["Si", 0.8832, 0.6486, 0.0409], ["Si", 0.9803, 0.2795, 0.0002], ["Ge", 0.2909, 0.9847, 0.999], ["Si", 0.9664, 0.8094, 0.9945], ["Ge", 0.2712, 0.4911, 0.006], ["Si", 0.5689, 0.2266, 0.9927], ["Ge", 0.7463, 0.004, 0.0185], ["Si", 0.4816, 0.7523, 0.9965], ["Ge", 0.7687, 0.4936, 0.0047], ["O", 0.0642, 0.375, 0.8417], ["O", 0.8831, 0.9006, 0.683], ["O", 0.8888, 0.6555, 0.7197], ["O", 0.6393, 0.2605, 0.5471], ["Hf", 0.9314, 0.2046, 0.7344], ["O", 0.8026, 0.2466, 0.4825], ["Si", 0.7822, 0.2842, 0.5314], ["O", 0.718, 0.2598, 0.8497], ["O", 0.3026, 0.977, 0.8709], ["O", 0.0041, 0.798, 0.9452], ["Hf", 0.3729, 0.9119, 0.6096], ["O", 0.6984, 0.5757, 0.5881], ["O", 0.0398, 0.9447, 0.8782], ["O", 0.7704, 0.4336, 0.5326], ["Hf", 0.9475, 0.5146, 0.854], ["Si", 0.0514, 0.5119, 0.593], ["Hf", 0.6333, 0.1294, 0.718], ["O", 0.6008, 0.2253, 0.7745], ["Hf", 0.1426, 0.7994, 0.8662], ["O", 0.5393, 0.2123, 0.6716], ["O", 0.8543, 0.9142, 0.9835], ["O", 0.5499, 0.4503, 0.8798], ["Hf", 0.9042, 0.81, 0.6227], ["O", 0.3355, 0.7485, 0.639], ["O", 0.2159, 0.6001, 0.9678], ["Hf", 0.1363, 0.3461, 0.6794], ["O", 0.5858, 0.7301, 0.7207], ["Hf", 0.8926, 0.9247, 0.9129], ["O", 0.0715, 0.3144, 0.7567], ["O", 0.1278, 0.6104, 0.4488], ["O", 0.7055, 0.4999, 0.6948], ["O", 0.2253, 0.0124, 0.6559], ["Hf", 0.9988, 0.2215, 0.8952], ["O", 0.7925, 0.1765, 0.6946], ["O", 0.4811, 0.3594, 0.5955], ["O", 0.6825, 0.7441, 0.8186], ["O", 0.5301, 0.4925, 0.4935], ["O", 0.1756, 0.6167, 0.7693], ["O", 0.2888, 0.7488, 0.8235], ["O", 0.4762, 0.5596, 0.6629], ["O", 0.2606, 0.2348, 0.7147], ["Hf", 0.8731, 0.1603, 0.6217], ["Si", 0.7318, 0.2301, 0.8], ["O", 0.1119, 0.8214, 0.719], ["O", 0.825, 0.3283, 0.777], ["Hf", 0.628, 0.6627, 0.9246], ["O", 0.9262, 0.4013, 0.6998], ["O", 0.3721, 0.3598, 0.4558], ["O", 0.0216, 0.1601, 0.8203], ["O", 0.8684, 0.3721, 0.9902], ["Hf", 0.832, 0.4659, 0.6473], ["O", 0.3958, 0.8666, 0.9837], ["Hf", 0.7664, 0.804, 0.7146], ["O", 0.7158, 0.0817, 0.617], ["O", 0.7481, 0.791, 0.9009], ["O", 0.4394, 0.4035, 0.739], ["O", 0.2736, 0.9403, 0.5587], ["Hf", 0.2068, 0.7066, 0.678], ["Si", 0.2774, 0.0932, 0.9026], ["O", 0.8766, 0.102, 0.9138], ["O", 0.2597, 0.1589, 0.4838], ["O", 0.8799, 0.2189, 0.5617], ["O", 0.0776, 0.7933, 0.6428], ["O", 0.4477, 0.6474, 0.9527], ["Hf", 0.5823, 0.4553, 0.5521], ["Hf", 0.5389, 0.5455, 0.7234], ["Hf", 0.5731, 0.6838, 0.6213], ["Hf", 0.9534, 0.9848, 0.8029], ["O", 0.2024, 0.5217, 0.6795], ["O", 0.1668, 0.1752, 0.8872], ["O", 0.886, 0.8643, 0.4539], ["Hf", 0.5932, 0.5857, 0.8284], ["O", 0.7397, 0.7416, 0.6501], ["O", 0.2438, 0.0384, 0.9492], ["O", 0.7538, 0.3243, 0.625], ["O", 0.3895, 0.1899, 0.9037], ["O", 0.0405, 0.6539, 0.8725], ["Hf", 0.0584, 0.9763, 0.679], ["O", 0.2577, 0.7972, 0.479], ["O", 0.651, 0.9522, 0.727], ["O", 0.8732, 0.8464, 0.7677], ["O", 0.2808, 0.7548, 0.9058], ["O", 0.4415, 0.9536, 0.6729], ["O", 0.0756, 0.8451, 0.807], ["Hf", 0.582, 0.1982, 0.6072], ["Hf", 0.3599, 0.1311, 0.6698], ["Hf", 0.3821, 0.2511, 0.7612], ["O", 0.8036, 0.109, 0.7817], ["O", 0.0248, 0.1825, 0.6753], ["O", 0.3161, 0.5072, 0.8996], ["Hf", 0.2592, 0.9732, 0.4989], ["O", 0.9295, 0.5706, 0.7944], ["Si", 0.7033, 0.8498, 0.8533], ["O", 0.2571, 0.2584, 0.8063], ["O", 0.8638, 0.7794, 0.5636], ["O", 0.0803, 0.9897, 0.48], ["O", 0.5293, 0.8349, 0.5953], ["Hf", 0.353, 0.4775, 0.6211], ["O", 0.897, 0.3798, 0.8989], ["O", 0.5882, 0.9334, 0.8644], ["O", 0.5161, 0.6981, 0.8739], ["O", 0.6238, 0.7515, 0.978], ["O", 0.3653, 0.387, 0.9763], ["O", 0.1955, 0.535, 0.595], ["O", 0.6599, 0.1113, 0.9865], ["O", 0.0004, 0.5256, 0.5452], ["O", 0.4397, 0.6024, 0.7875], ["Si", 0.3101, 0.6278, 0.9288], ["O", 0.9646, 0.9993, 0.6204], ["Hf", 0.8301, 0.4942, 0.7461], ["O", 0.043, 0.2402, 0.9567], ["Hf", 0.4748, 0.8803, 0.7295], ["O", 0.628, 0.1088, 0.453], ["O", 0.7535, 0.5368, 0.8649], ["O", 0.4655, 0.5802, 0.5804], ["Hf", 0.0199, 0.7234, 0.7624], ["O", 0.8236, 0.9341, 0.848], ["O", 0.018, 0.3911, 0.6236], ["O", 0.0141, 0.0436, 0.7428], ["O", 0.4503, 0.8996, 0.7911], ["O", 0.6638, 0.5186, 0.7743], ["Hf", 0.4152, 0.3625, 0.9167], ["Hf", 0.4271, 0.8597, 0.8502], ["O", 0.4355, 0.9756, 0.4782], ["Si", 0.1101, 0.2768, 0.8055], ["O", 0.7128, 0.5169, 0.9501], ["Hf", 0.8413, 0.6141, 0.5419], ["O", 0.5831, 0.2985, 0.9455], ["O", 0.4387, 0.0931, 0.734], ["O", 0.942, 0.6002, 0.6175], ["O", 0.2778, 0.311, 0.641], ["Hf", 0.7122, 0.3746, 0.8998], ["O", 0.7797, 0.6682, 0.4855], ["Si", 0.3082, 0.6744, 0.7785], ["O", 0.4304, 0.098, 0.6085], ["O", 0.3398, 0.7397, 0.7317]]}, "structure_after_r2scan": {"lattice_angstrom": [[10.99, 0.0, 0.0], [0.0, 10.99, 0.0], [0.0, 0.0, 31.48]], "sites_fractional": [["Si", 0.9881, 0.9621, 0.4365], ["Si", 0.2857, 0.2426, 0.4384], ["Si", 0.0434, 0.5243, 0.4192], ["Si", 0.2274, 0.7266, 0.4345], ["Si", 0.5136, 0.015, 0.4366], ["Si", 0.7302, 0.2058, 0.4359], ["Si", 0.4729, 0.4643, 0.441], ["Si", 0.7887, 0.7536, 0.4382], ["Ge", 0.1272, 0.3422, 0.3974], ["Si", 0.3876, 0.1214, 0.389], ["Ge", 0.1228, 0.863, 0.3893], ["Si", 0.38, 0.6182, 0.3977], ["Ge", 0.6247, 0.3649, 0.3978], ["Si", 0.8793, 0.11, 0.3951], ["Ge", 0.6244, 0.8575, 0.4], ["Si", 0.8813, 0.625, 0.388], ["Si", 0.9925, 0.2408, 0.3497], ["Ge", 0.2505, 0.9997, 0.3484], ["Si", 0.9996, 0.7487, 0.3445], ["Ge", 0.2485, 0.4979, 0.3517], ["Si", 0.5031, 0.2522, 0.3477], ["Ge", 0.7457, 0.9912, 0.3509], ["Si", 0.4983, 0.7442, 0.3514], ["Ge", 0.7461, 0.4945, 0.3499], ["Si", 0.1236, 0.1264, 0.3055], ["Si", 0.3764, 0.3736, 0.3055], ["Si", 0.1236, 0.6264, 0.3055], ["Si", 0.3764, 0.8736, 0.3055], ["Si", 0.6236, 0.1264, 0.3055], ["Si", 0.8764, 0.3736, 0.3055], ["Si", 0.6236, 0.6264, 0.3055], ["Si", 0.8764, 0.8736, 0.3055], ["Si", 0.9986, 0.0014, 0.2628], ["Si", 0.2514, 0.2486, 0.2628], ["Si", 0.9986, 0.5014, 0.2628], ["Si", 0.2514, 0.7486, 0.2628], ["Si", 0.4986, 0.0014, 0.2628], ["Si", 0.7514, 0.2486, 0.2628], ["Si", 0.4986, 0.5014, 0.2628], ["Si", 0.7514, 0.7486, 0.2628], ["Ge", 0.1236, 0.3736, 0.2192], ["Si", 0.3764, 0.1264, 0.2192], ["Ge", 0.1236, 0.8736, 0.2192], ["Si", 0.3764, 0.6264, 0.2192], ["Ge", 0.6236, 0.3736, 0.2192], ["Si", 0.8764, 0.1264, 0.2192], ["Ge", 0.6236, 0.8736, 0.2192], ["Si", 0.8764, 0.6264, 0.2192], ["Si", 0.9986, 0.2486, 0.1746], ["Ge", 0.2514, 0.0014, 0.1746], ["Si", 0.9986, 0.7486, 0.1746], ["Ge", 0.2514, 0.5014, 0.1746], ["Si", 0.4986, 0.2486, 0.1746], ["Ge", 0.7514, 0.0014, 0.1746], ["Si", 0.4986, 0.7486, 0.1746], ["Ge", 0.7514, 0.5014, 0.1746], ["Si", 0.1236, 0.1264, 0.1309], ["Si", 0.3764, 0.3736, 0.1309], ["Si", 0.1236, 0.6264, 0.1309], ["Si", 0.3764, 0.8736, 0.1309], ["Si", 0.6236, 0.1264, 0.1309], ["Si", 0.8764, 0.3736, 0.1309], ["Si", 0.6236, 0.6264, 0.1309], ["Si", 0.8764, 0.8736, 0.1309], ["Si", 0.0039, 0.001, 0.0879], ["Si", 0.2532, 0.2499, 0.0852], ["Si", 0.9931, 0.5103, 0.0874], ["Si", 0.2451, 0.7511, 0.0864], ["Si", 0.489, 0.0151, 0.0897], ["Si", 0.7497, 0.2532, 0.0895], ["Si", 0.4998, 0.5002, 0.0883], ["Si", 0.7483, 0.7495, 0.0895], ["Ge", 0.1179, 0.38, 0.0462], ["Si", 0.3887, 0.1389, 0.0366], ["Ge", 0.1175, 0.8768, 0.0382], ["Si", 0.3817, 0.6301, 0.0463], ["Ge", 0.6204, 0.3697, 0.0432], ["Si", 0.8866, 0.1393, 0.0487], ["Ge", 0.6161, 0.882, 0.0537], ["Si", 0.8702, 0.6409, 0.0407], ["Si", 0.9756, 0.2824, 0.0022], ["Ge", 0.2767, 0.9866, 0.9977], ["Si", 0.9504, 0.7955, 0.9954], ["Ge", 0.2613, 0.4937, 0.0055], ["Si", 0.5565, 0.2228, 0.9911], ["Ge", 0.7471, 0.0131, 0.0149], ["Si", 0.4849, 0.7822, 0.0076], ["Ge", 0.7591, 0.4882, 0.0007], ["O", 0.0362, 0.3551, 0.8355], ["O", 0.8584, 0.8836, 0.6761], ["O", 0.8599, 0.6398, 0.7147], ["O", 0.6193, 0.2581, 0.5428], ["Hf", 0.9097, 0.1948, 0.7311], ["O", 0.7927, 0.2495, 0.48], ["Si", 0.7632, 0.2839, 0.5289], ["O", 0.6886, 0.2425, 0.8463], ["O", 0.3022, 0.9781, 0.869], ["O", 0.9707, 0.7622, 0.9464], ["Hf", 0.3485, 0.9097, 0.6052], ["O", 0.6636, 0.5865, 0.5777], ["O", 0.0334, 0.9087, 0.8831], ["O", 0.7488, 0.4324, 0.5299], ["Hf", 0.9226, 0.4935, 0.8493], ["Si", 0.0248, 0.509, 0.5901], ["Hf", 0.6124, 0.1208, 0.7145], ["O", 0.574, 0.2203, 0.7701], ["Hf", 0.1219, 0.7721, 0.8603], ["O", 0.519, 0.2031, 0.6675], ["O", 0.8459, 0.9084, 0.9827], ["O", 0.526, 0.4444, 0.8756], ["Hf", 0.8801, 0.801, 0.6169], ["O", 0.3173, 0.7417, 0.6338], ["O", 0.1959, 0.592, 0.966], ["Hf", 0.113, 0.3393, 0.6786], ["O", 0.5586, 0.7207, 0.7155], ["Hf", 0.8786, 0.8974, 0.9121], ["O", 0.0528, 0.3099, 0.7496], ["O", 0.129, 0.6142, 0.4465], ["O", 0.6768, 0.4897, 0.6917], ["O", 0.2012, 0.0079, 0.6515], ["Hf", 0.9803, 0.209, 0.9012], ["O", 0.771, 0.1683, 0.69], ["O", 0.4574, 0.3546, 0.5911], ["O", 0.6695, 0.7284, 0.8152], ["O", 0.5191, 0.4968, 0.4886], ["O", 0.1524, 0.611, 0.767], ["O", 0.2703, 0.7514, 0.8171], ["O", 0.4492, 0.55, 0.6584], ["O", 0.2407, 0.2251, 0.7113], ["Hf", 0.8499, 0.159, 0.6193], ["Si", 0.7036, 0.2176, 0.7966], ["O", 0.082, 0.8045, 0.7129], ["O", 0.8002, 0.3145, 0.7743], ["Hf", 0.5911, 0.6449, 0.9232], ["O", 0.8967, 0.3903, 0.6973], ["O", 0.3654, 0.3638, 0.4494], ["O", 0.9972, 0.1436, 0.8034], ["O", 0.868, 0.3741, 0.9869], ["Hf", 0.8093, 0.4637, 0.6463], ["O", 0.3864, 0.8694, 0.9843], ["Hf", 0.7385, 0.79, 0.7075], ["O", 0.6936, 0.0813, 0.6114], ["O", 0.7239, 0.7752, 0.8983], ["O", 0.412, 0.3935, 0.7342], ["O", 0.2513, 0.9459, 0.5548], ["Hf", 0.1831, 0.6996, 0.6715], ["Si", 0.2564, 0.0886, 0.8995], ["O", 0.8689, 0.0784, 0.9135], ["O", 0.2511, 0.1651, 0.4791], ["O", 0.8602, 0.22, 0.5596], ["O", 0.0576, 0.79, 0.6351], ["O", 0.4243, 0.5855, 0.9402], ["Hf", 0.559, 0.4531, 0.5475], ["Hf", 0.511, 0.5364, 0.7193], ["Hf", 0.5384, 0.6814, 0.6148], ["Hf", 0.9215, 0.9694, 0.794], ["O", 0.1748, 0.517, 0.6768], ["O", 0.1325, 0.1447, 0.8803], ["O", 0.8799, 0.8657, 0.4501], ["Hf", 0.5706, 0.5762, 0.8252], ["O", 0.7107, 0.7278, 0.6438], ["O", 0.2314, 0.0351, 0.9468], ["O", 0.7288, 0.3272, 0.6215], ["O", 0.3526, 0.2011, 0.9003], ["O", 0.0157, 0.6317, 0.8675], ["Hf", 0.033, 0.9671, 0.6726], ["O", 0.2551, 0.8049, 0.4756], ["O", 0.6279, 0.9423, 0.7176], ["O", 0.845, 0.8339, 0.7601], ["O", 0.2589, 0.7334, 0.9007], ["O", 0.4148, 0.9467, 0.6678], ["O", 0.0423, 0.8325, 0.803], ["Hf", 0.558, 0.1955, 0.603], ["Hf", 0.3374, 0.1255, 0.6661], ["Hf", 0.3623, 0.2407, 0.7581], ["O", 0.768, 0.0948, 0.7758], ["O", 0.0022, 0.1796, 0.671], ["O", 0.2643, 0.4833, 0.8948], ["Hf", 0.2494, 0.9806, 0.4953], ["O", 0.9079, 0.5555, 0.7896], ["Si", 0.6895, 0.8336, 0.8506], ["O", 0.233, 0.2459, 0.8013], ["O", 0.8405, 0.7788, 0.5577], ["O", 0.072, 0.9951, 0.4762], ["O", 0.5036, 0.8342, 0.5885], ["Hf", 0.3284, 0.4692, 0.6173], ["O", 0.8706, 0.3598, 0.8952], ["O", 0.5776, 0.9255, 0.8568], ["O", 0.4962, 0.6945, 0.8686], ["O", 0.5888, 0.7409, 0.9737], ["O", 0.3381, 0.3748, 0.977], ["O", 0.1684, 0.5353, 0.5935], ["O", 0.6512, 0.1101, 0.9827], ["O", 0.9763, 0.5235, 0.5419], ["O", 0.416, 0.597, 0.7819], ["Si", 0.2818, 0.6052, 0.924], ["O", 0.9382, 0.9965, 0.6163], ["Hf", 0.7997, 0.482, 0.7439], ["O", 0.038, 0.2336, 0.959], ["Hf", 0.4512, 0.8736, 0.7244], ["O", 0.6233, 0.1099, 0.4496], ["O", 0.7324, 0.5132, 0.8569], ["O", 0.4338, 0.5731, 0.5753], ["Hf", 0.9931, 0.7088, 0.7577], ["O", 0.8151, 0.9128, 0.8451], ["O", 0.9916, 0.391, 0.6215], ["O", 0.981, 0.0265, 0.7333], ["O", 0.4344, 0.8953, 0.7856], ["O", 0.6341, 0.5061, 0.7703], ["Hf", 0.3887, 0.3679, 0.9169], ["Hf", 0.4132, 0.8572, 0.8452], ["O", 0.4284, 0.9823, 0.4759], ["Si", 0.0869, 0.2635, 0.7988], ["O", 0.6984, 0.508, 0.9458], ["Hf", 0.8169, 0.6132, 0.5367], ["O", 0.5614, 0.2926, 0.9435], ["O", 0.4186, 0.0842, 0.7292], ["O", 0.9142, 0.5987, 0.6136], ["O", 0.253, 0.3055, 0.6385], ["Hf", 0.6857, 0.3625, 0.8954], ["O", 0.7674, 0.6668, 0.4791], ["Si", 0.2857, 0.6703, 0.7737], ["O", 0.4069, 0.0951, 0.6041], ["O", 0.3133, 0.7351, 0.7265]]}, "definitions": "The barrier for holes is the channel's valence edge less the insulator's, and that for electrons is the insulator's conduction edge less the channel's. By our own rule, the glass's valence edge passes over one filled level for every 20 anions, which in oxides usually puts it 0.2 to 0.7 eV under the highest, and with nitrogen can put it further. Its conduction edge passes over up to as many empty levels that are spread over fewer than ten atoms.", "run_times": ["r²SCAN and HSE06 on the channel's crystal in our DFT code (8 atoms): 120 s on 16 vCPUs (Intel Xeon).", "melt, quench and vibrations of the glass with PET-MAD, 6 runs (105 atoms): 2,193 to 2,435 s each on 4 vCPUs (AMD EPYC).", "r²SCAN relaxation of the glass in our DFT code, 6 runs (105 atoms): 224 to 977 s each on 16 vCPUs (AMD EPYC, Intel Xeon).", "levels of the glass in our DFT code, once with HSE06 and twice with dielectric-dependent PBE0, 6 runs (105 atoms): 405 to 776 s each on 16 vCPUs (AMD EPYC, Intel Xeon).", "melt and quench of the insulator on the channel with PET-MAD, 10 runs (224 atoms): 981 to 1,830 s each on 16 vCPUs (AMD EPYC).", "r²SCAN relaxation of the stack in our DFT code, 10 runs (224 atoms): 171 to 365 s each on 16 vCPUs (AMD EPYC, Intel Xeon)."]}